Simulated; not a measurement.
{"title": "The resistivity that dilute Ge adds to TiSi2 (C49)", "method": "Plane-wave PAW DFT in our DFT code, at 570 eV with a Fermi–Dirac smearing of 0.1 eV. In a small cell of 72 sites, r²SCAN relaxed each defect from one or more shaken starts with no symmetry, and the lowest end was searched for lower electronic and magnetic states in each functional but LAK, which is run without spin, and only where r²SCAN finds no moment. A moment that gains under 0.01 eV is dropped. That form, and up to two within 0.2 eV of it, were then relaxed with their symmetry held in a large cell of 216 sites at the crystal's own lattice, which chose between them. The resistivity is that of a lone defect in the infinite metal, to all orders in the large cell's self-consistent potential (on 3×3×3 k-points), and is averaged over its equivalent sites and orientations. One at.% is one defect for each 100 of the crystal's atoms. PBEsol, RPBE and LAK take the same structure, scaled to their own volume of the crystal. It's the cold, dilute limit, with no phonons, clusters or Kondo effect, and with no spin–orbit coupling unless that is named.", "our tests": "In our r²SCAN tests on about ten symmetric defects in six good metals, a denser mesh or a smearing of 0.04 eV changed the resistivity by at most 2%, and a cell of half the size by at most 4% (or 5% for one very weak scatterer). On 28 impurities' places, about twice as many fresh starts of the same kinds found nothing lower by more than about 0.01 eV, but other kinds of start often did. The functionals' spread is no bound on the error. Where H, B, C, N, O, F, P, S, Cl or Ar stands for a host atom, it was also searched from farther off that site. That found a lower form or pair at about one site in five, as their records say. Other guests had that search only in a few roomy hosts. About 600 of the searched sites also had a wider search in VASP, which led to a still lower form or pair at about 4% of them, so some of the rest probably have one too.", "lab check": "This method passed its lab check on elemental metals. The main method differed from the measured residual resistivities of 67 solutes and vacancies, in 12 elemental metals, by 30% on average, where our limit for passing is 35%. The 6 vacancies were off by a factor of 1.6 on average (5 too high), and the 12 solutes in cobalt by a factor of 1.6 on average (11 too low). The worst was a magnetic solute, too low by a factor of 4.9 in r²SCAN, but within a quarter in three other functionals. The main method differed from 6 less certain values, among them Ru's only two, by a factor of 2.3 on average. We found no measurement for Rh, Ir or a compound.", "host": {"formula": "TiSi2", "structure": "C49", "space group": "Cmcm (63)", "a, b and c in r²SCAN, Å": [3.528, 13.514, 3.565]}, "defects": [{"defect": "Ge on the Ti site", "the added resistivity in the dilute limit, in µΩ·cm per at.%, as a mean over directions": {"r²SCAN": 54.8, "PBEsol": 51.8, "RPBE": 53.0, "LAK": 54.8}, "the methods' range, as % of their mean": 6, "that resistivity along each axis, in r²SCAN": {"a": 40.0, "b": 95.6, "c": 28.7}, "that resistivity from the small cell, in r²SCAN": {"relaxed": 56.9, "with the host's atoms left on their sites": 49.0}, "the relaxed defect, in r²SCAN": {"nearest atoms' distances from it, Å (and those of their sites in the perfect crystal)": ["1 Si at 2.46 (2.27)", "2 Si at 2.53 (2.46)", "2 Si at 2.59 (2.49)", "1 Si at 2.72 (2.70)", "2 Si at 2.79 (2.87)", "2 Si at 3.06 (3.03)"], "largest move of a host atom, Å": 0.19, "distance from the site's middle, Å": 0.4, "swelling of the crystal at a fixed number of sites, Å³, from the stress": 10.0, "Bader charge, e": 0.02, "host atoms' median Bader charges, e": {"Ti": 1.25}}, "search": {"starts": 1}}, {"defect": "Ge on the Si site 4c (number 1)", "the added resistivity in the dilute limit, in µΩ·cm per at.%, as a mean over directions": {"r²SCAN": 0.576, "PBEsol": 0.516, "RPBE": 0.487, "LAK": 0.551}, "the methods' range, as % of their mean": 17, "that resistivity along each axis, in r²SCAN": {"a": 0.329, "b": 1.07, "c": 0.335}, "that resistivity from the small cell, in r²SCAN": {"relaxed": 0.518, "with the host's atoms left on their sites": 0.186}, "the relaxed defect, in r²SCAN": {"nearest atoms' distances from it, Å (and those of their sites in the perfect crystal)": ["2 Si at 2.44 (2.40)", "4 Ti at 2.59 (2.57)", "2 Ti at 2.84 (2.83)"], "largest move of a host atom, Å": 0.05, "swelling of the crystal at a fixed number of sites, Å³, from the stress": 2.6, "Bader charge, e": -0.85, "host atoms' median Bader charges, e": {"Ti": 1.25}}, "search": {"starts": 1}}, {"defect": "Ge on the Si site 4c (number 2)", "the added resistivity in the dilute limit, in µΩ·cm per at.%, as a mean over directions": {"r²SCAN": 0.58, "PBEsol": 0.535, "RPBE": 0.51, "LAK": 0.581}, "the methods' range, as % of their mean": 13, "that resistivity along each axis, in r²SCAN": {"a": 0.35, "b": 1.05, "c": 0.341}, "that resistivity from the small cell, in r²SCAN": {"relaxed": 0.563, "with the host's atoms left on their sites": 0.164}, "the relaxed defect, in r²SCAN": {"nearest atoms' distances from it, Å (and those of their sites in the perfect crystal)": ["4 Si at 2.55 (2.51)", "4 Ti at 2.68 (2.66)", "2 Si at 3.14 (3.13)", "2 Si at 3.16 (3.15)"], "largest move of a host atom, Å": 0.04, "swelling of the crystal at a fixed number of sites, Å³, from the stress": 2.8, "Bader charge, e": -0.58, "host atoms' median Bader charges, e": {"Ti": 1.25}}, "search": {"starts": 1}}], "where it sits": {"about": "Each place's energy over the lowest one's, in eV, with any host atom that it replaces returned to the crystal. Vibrations are left out, and this doesn't say how much dissolves. The energies depend on the host's chemical potentials, and are given at the two outer bounds, where one of its own point defects costs nothing. A compound that forms a second phase first can stop an eV or more short of either. A functional is left out if those defects lack it, or if in it they would form by themselves. A place that is lowest at both bounds is lowest at any composition, and otherwise these don't settle it.", "at the bound that is rich in Ti": {"on the Ti site": {"r²SCAN": 5.08, "PBEsol": 4.88, "RPBE": 4.38}, "on the Si site 4c (number 1)": {"r²SCAN": 0.0, "PBEsol": 0.0, "RPBE": 0.0}, "on the Si site 4c (number 2)": {"r²SCAN": 0.02, "PBEsol": 0.05, "RPBE": 0.02}}, "at the bound that is rich in Si": {"on the Ti site": {"r²SCAN": 1.43, "PBEsol": 1.09, "RPBE": 1.1}, "on the Si site 4c (number 1)": {"r²SCAN": 0.0, "PBEsol": 0.0, "RPBE": 0.0}, "on the Si site 4c (number 2)": {"r²SCAN": 0.02, "PBEsol": 0.05, "RPBE": 0.02}}, "halfway between those": {"on the Ti site": {"r²SCAN": 3.26, "PBEsol": 2.98, "RPBE": 2.74}, "on the Si site 4c (number 1)": {"r²SCAN": 0.0, "PBEsol": 0.0, "RPBE": 0.0}, "on the Si site 4c (number 2)": {"r²SCAN": 0.02, "PBEsol": 0.05, "RPBE": 0.02}}}, "series": ["The resistivity of Ge in place of an atom in conductors for wiring", "The resistivity of foreign atoms on the Ti site of TiSi2 (C49)", "The resistivity of foreign atoms on the Si site 4c (number 1) of TiSi2 (C49)", "The resistivity of foreign atoms on the Si site 4c (number 2) of TiSi2 (C49)"], "structures, in r²SCAN": {"crystal": {"primitive vectors, Å": [[3.5275, 0.0, 0.0], [0.0, 0.0, 3.5654], [1.7638, -6.7569, 0.0]], "atoms, Å": ["Ti 1.7638 -5.3624 2.6741", "Ti 3.5275 -1.3945 0.8914", "Si 1.7638 -0.7882 2.6741", "Si 3.5275 -5.9687 0.8914", "Si 3.5275 -3.374 2.6741", "Si 1.7638 -3.3829 0.8914"], "supercell, in primitive vectors": [[-3, -3, 0], [3, -3, 0], [2, 0, 2]]}, "Ge on the Ti site": {"place in the crystal, Å": [1.764, -5.362, 2.674], "nearest atoms, from there": ["Ge 0 0.26 0.304", "Si 1.697 -0.591 -1.743", "Si -1.697 -0.591 -1.743", "Si 1.808 -0.689 1.791", "Si -1.808 -0.689 1.791", "Si 0 1.972 -1.807", "Si 1.828 2.064 -0.001", "Si -1.828 2.064 -0.001", "Si -1.769 -2.218 -0.017", "Si 1.769 -2.218 -0.017", "Si 0 2.14 1.889", "Ti 0 -2.813 -1.802", "Ti 0 -2.832 1.806", "Ti 3.537 0.009 -0.007", "Ti -3.537 0.009 -0.007", "Ti 0 0.013 3.546", "Ti 0 0.008 -3.583", "Si 3.537 1.98 -1.795", "Si -3.537 1.98 -1.795", "Si 3.539 1.983 1.79", "Si -3.539 1.983 1.79", "Si -1.768 1.993 -3.575", "Si 1.768 1.993 -3.575", "Si 1.786 1.993 3.578", "Si -1.786 1.993 3.578", "Si 1.777 -2.155 -3.552", "Si -1.777 -2.155 -3.552"]}, "Ge on the Si site 4c (number 1)": {"place in the crystal, Å": [1.764, -0.788, 2.674], "nearest atoms, from there": ["Ge 0 -0.026 0", "Si 0 1.623 -1.799", "Si 0 1.623 1.799", "Ti 1.777 -0.615 1.796", "Ti 1.777 -0.615 -1.796", "Ti -1.777 -0.615 -1.796", "Ti -1.777 -0.615 1.796", "Ti -1.77 2.198 0", "Ti 1.77 2.198 0", "Si 1.77 -2.597 0", "Si -1.77 -2.597 0", "Si 0 -2.605 1.788", "Si 0 -2.605 -1.788", "Si 3.529 -0.002 0", "Si -3.529 -0.002 0", "Si 0 0.009 3.56", "Si 0 0.009 -3.56", "Si 0 4.178 0", "Si 3.528 1.575 -1.783", "Si 3.528 1.575 1.783", "Si -3.528 1.575 1.783", "Si -3.528 1.575 -1.783", "Ti -1.767 2.186 3.569", "Ti 1.767 2.186 -3.569", "Ti 1.767 2.186 3.569", "Ti -1.767 2.186 -3.569", "Ti 0 -4.58 0"]}, "Ge on the Si site 4c (number 2)": {"place in the crystal, Å": [3.528, -3.374, 2.674], "nearest atoms, from there": ["Ge 0 0 0", "Si 1.791 -0.008 -1.81", "Si 1.791 -0.008 1.81", "Si -1.791 -0.008 1.81", "Si -1.791 -0.008 -1.81", "Ti 1.776 -2.001 0", "Ti -1.776 -2.001 0", "Ti 0 1.993 1.796", "Ti 0 1.993 -1.796", "Si 1.766 2.602 0", "Si -1.766 2.602 0", "Si 0 -2.609 1.784", "Si 0 -2.609 -1.784", "Si 3.526 -0.002 0", "Si -3.526 -0.002 0", "Si 0 0.001 3.563", "Si 0 0.001 -3.563", "Si 0 -4.178 0", "Ti 3.528 1.98 -1.784", "Ti 3.528 1.98 1.784", "Ti -3.528 1.98 -1.784", "Ti -3.528 1.98 1.784", "Ti 1.765 -1.99 3.566", "Ti -1.765 -1.99 3.566", "Ti -1.765 -1.99 -3.566", "Ti 1.765 -1.99 -3.566"]}}, "run_times": ["r²SCAN relaxation of the perfect crystal in our DFT code (6 atoms): 19 s on 8 vCPUs (AMD EPYC).", "r²SCAN relaxations from several starts, without symmetry, in our DFT code, 3 runs (72 atoms): 423 to 965 s each on 16 vCPUs (AMD EPYC, Intel Xeon).", "r²SCAN search for lower electronic states in our DFT code, 3 runs (72 atoms): 357 to 836 s each on 16 vCPUs (AMD EPYC, Intel Xeon, Intel Xeon 6975P-C).", "PBEsol stresses of the perfect crystal, for its volume, in our DFT code (6 atoms): 44 s on 8 vCPUs (AMD EPYC).", "PBEsol search for lower electronic states in our DFT code, 3 runs (72 atoms): 239 to 276 s each on 16 vCPUs (Intel Xeon, Intel Xeon 6975P-C).", "RPBE stresses of the perfect crystal, for its volume, in our DFT code (6 atoms): 44 s on 8 vCPUs (AMD EPYC).", "RPBE search for lower electronic states in our DFT code, 3 runs (72 atoms): 138 to 498 s each on 16 vCPUs (AMD EPYC, Intel Xeon).", "r²SCAN relaxation in our DFT code, 3 runs (216 atoms): 173 to 880 s each on 16 vCPUs (AMD EPYC, AMD EPYC 9755, Intel Xeon).", "r²SCAN residual resistivity in our DFT code, 9 runs (72 to 216 atoms): 142 to 1,114 s each on 16 vCPUs (AMD EPYC 9755, Intel Xeon, Intel Xeon 6975P-C, Intel Xeon Platinum 8488C).", "PBEsol residual resistivity in our DFT code, 3 runs (216 atoms): 460 to 1,054 s each on 16 vCPUs (AMD EPYC, Intel Xeon 6975P-C).", "RPBE residual resistivity in our DFT code, 3 runs (216 atoms): 233 to 879 s each on 16 vCPUs (AMD EPYC, Intel Xeon).", "LAK stresses of the perfect crystal, for its volume, in our DFT code (6 atoms): 48 s on 8 vCPUs (AMD EPYC).", "LAK residual resistivity in our DFT code, 3 runs (216 atoms): 398 to 1,178 s each on 16 vCPUs (AMD EPYC, Intel Xeon, Intel Xeon 6975P-C).", "r²SCAN single point on the perfect supercell in our DFT code, 2 runs (72 to 216 atoms): 15 to 43 s each on 16 vCPUs (AMD EPYC).", "PBEsol single point on the perfect supercell in our DFT code (216 atoms): 36 s on 16 vCPUs (AMD EPYC).", "RPBE single point on the perfect supercell in our DFT code (216 atoms): 34 s on 16 vCPUs (AMD EPYC).", "r²SCAN stresses of the perfect crystal, for its volume, in our DFT code (6 atoms): 57 s on 8 vCPUs (AMD EPYC)."]}